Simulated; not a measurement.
{"formula": "YS", "space_group": "Fm-3m", "property": "sound speeds, the Debye temperature, and rough estimates of the thermal conductivity", "method": {"name": "Christoffel's equation for sound, starting from the crystal as relaxed in PBEsol", "program": "dft", "run_in": "PBEsol", "by_quantity": ["Debye temperature, longitudinal speed of sound, transverse speed of sound: PBEsol, from the elastic constants"], "in_general": "The elastic constants, from strained cells in the ground state's own method, give the speeds and the Debye temperature. Cahill's model gives the conductivity of a glass, and Slack's formula a rough one for the crystal, with no scattering calculated and the anharmonicity guessed from Poisson's ratio. In our test on 51 measured crystals, with r²SCAN's elastic constants, Slack's was typically off by a factor of 2.6, either way. The ground state's own program gives the stresses. Our own scripts fit the elastic constants to them, and apply the published formulas."}, "values": {"longitudinal_sound_speed_of_a_polycrystal_in_km/s": 5.83, "shear_sound_speed_of_a_polycrystal_in_km/s": 3.11, "Debye_mean_of_the_sound_speeds_in_km/s": 3.24, "highest_sound_speed_in_any_direction_in_km/s": 7.24, "lowest_sound_speed_in_any_direction_in_km/s": 2.2, "acoustic_impedance_of_a_polycrystal_in_MRayl": 28.8, "Debye_temperature_from_the_elastic_constants_in_K": 353, "least_lattice_thermal_conductivity_at_300_K_by_Cahill's_model_in_W/(m_K)": 0.81, "lattice_thermal_conductivity_at_300_K_by_Slack's_formula_in_W/(m_K)": null}, "structure": {"cell": {"a": 5.459}, "sites": [["Y", "4a", 0, 0, 0], ["S", "4b", 0.5, 0.5, 0.5]], "relaxed_in": "PBEsol", "starting_structure": "a measured one from the Crystallography Open Database"}, "notes_on_the_results": {"notes": ["Sound, from the elastic constants by the DFT code's PBEsol: in a polycrystal 5.83 km/s lengthwise and 3.11 in shear, from a bulk modulus of 104 GPa, a shear modulus of 47.8 GPa and a density of 4.94 g/cm³. Its acoustic impedance is 28.8 MRayl.", "The three waves' speeds in km/s are 7.24, 2.20 and 2.20 along a. Over all directions they range from 2.20 to 7.24.", "Debye temperature: 353 K, from a mean speed of 3.24 km/s, which is over the single crystal's directions and weights the slowest waves most.", "Cahill's model gives 0.81 W/(m K) at 300 K for the conductivity that its lattice would have as a glass, which is roughly the least that it could have.", "In PBEsol it is a metal, whose electrons carry and scatter heat, so Slack's estimate is left out."]}, "run_times": {"this_calculation": ["PBEsol relaxation in a fixed cell for the elastic constants, 2 runs (2 atoms, 21×21×21 k-mesh, 1 step): 6 s each on 16 vCPUs."]}}